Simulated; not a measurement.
{"formula": "KTl3(SeO3)2", "space_group": "P-3m1", "property": "relaxed structure and formation energy", "method": {"name": "r²SCAN", "program": "our DFT code", "known_error": "On oxides and halides in our tests, it missed measured formation enthalpies by 0.07 eV per atom and volumes by 1% on average. Its competing phases and elements may have used any of our builds. Put on one zero, their energies agreed within 0.13 meV per atom in nine of ten, but about one magnetic run in fifty ended in another state."}, "notes": ["A learned potential took the relaxation's first steps, and DFT finished it. No distortion of lower symmetry was looked for, except any that an order of spins or orbitals brings, so the crystal may be unstable against one.", "The values with spin–orbit coupling rest on a further run, with no atom moved. All the others leave it out. In our tests on six compounds, our DFT code and VASP differed by 0.01 eV per atom on average in the coupling's effect on the formation energy.", "The hull is built from a list of measured and predicted phases of these elements, in the same method. Most of those were relaxed by a learned potential and then loosely by DFT, which in a few left the potential's cell as it was.", "Without spin–orbit coupling, which lowers free atoms of Tl, Pb, Bi and Po, the cohesive energy is too high.", "A label such as Tl1 counts that element's sites, in the structure's order.", "The formation energy is relative to bcc K, hcp Tl, trigonal Se and O₂ molecules.", "Our list of phases has no other structure of this formula, so none was compared.", "The gap in r²SCAN is typically 20 to 30% too narrow, by our tests.", "With spin–orbit coupling a gap in r²SCAN is usually too narrow, so it needn't be nearer the real one than the gap without."], "values": {"formation_energy_eV_per_atom": -1.073, "energy_above_hull_meV_per_atom": 16, "cohesive_energy_eV_per_atom": 3.51, "band_gap_eV": 3.63, "gap_is_direct": false, "least_direct_gap_eV": 3.72, "density_g_per_cm3": 6.2, "volume_Å3_per_atom": 20.23, "magnetic_order": "none", "formation_energy_with_spin_orbit_eV_per_atom": -1.026, "band_gap_with_spin_orbit_eV": 3.39, "least_direct_gap_with_spin_orbit_eV": 3.49, "dimensions_of_bonding": 3, "is_polar": false, "nearest_neighbours_Å": {"Se–O": 1.7, "K–O": 2.61, "Tl–O": 2.89}, "neighbours": {"K": "6 O at 2.61 Å [KO₆ octahedron, angles 87 to 93°]", "Tl1": "6 O at 2.89 Å [TlO₆ octahedron, angles 77 to 103°]", "Tl2": "9 O (3 at 3.04 and 6 at 3.18 Å)", "Se": "3 O at 1.70 Å [SeO₃ trigonal pyramid]", "O": "1 Se at 1.70 Å, 1 K at 2.61 Å and 4 Tl (1 at 2.89, 1 at 3.04 and 2 at 3.18 Å)"}, "shortest_distances_of_other_pairs_Å": {"Tl–Se": 3.37, "K–Tl": 3.6}, "lowest_mixture_of_other_formulas": [{"formula": "Tl2SeO3", "space_group": "P2_1/c", "share_of_atoms": 0.75, "formation_energy_eV_per_atom": -0.916, "structure_is_from": "OQMD"}, {"formula": "K2SeO3", "space_group": "P-3", "share_of_atoms": 0.25, "formation_energy_eV_per_atom": -1.605, "structure_is_by_analogy": true}], "energy_above_that_mixture_meV_per_atom": 16}, "structure": {"cell": {"a": 6.235, "c": 7.21}, "sites": [["K", "1a", 0, 0, 0], ["Tl", "1b", 0, 0, 0.5], ["Tl", "2d", "1/3", "2/3", 0.1437], ["Se", "2d", "1/3", "2/3", 0.676], ["O", "6i", 0.1922, 0.8078, 0.7794]], "relaxed_in": "r²SCAN", "before_relaxation": {"source": "a calculated one from the Open Quantum Materials Database", "space_group": "P-3m1", "cell": {"a": 6.249, "c": 7.121}, "sites": [["K", "1a", 0, 0, 0], ["Tl", "1b", 0, 0, 0.5], ["Tl", "2d", "1/3", "2/3", 0.1464], ["Se", "2d", "1/3", "2/3", 0.6709], ["O", "6i", 0.1906, 0.8094, 0.7774]]}}, "notes_on_the_results": {"notes": ["Through its 6 O, Tl1 shares edges with 6 Tl, and corners with 6 Tl (Tl–O–Tl 164°) and 6 Se. Through its 9 O, Tl2 shares faces with 3 Tl and 1 Se, edges with 3 Tl and 3 Se, and corners with 9 Tl. Through its 3 O, Se shares a face with 1 Tl, edges with 3 Tl, and corners with 3 Tl. That count leaves out K.", "The relaxed crystal is itself among the listed phases, one from OQMD.", "No moments survive from a start with parallel spins.", "The band gap is indirect, from a point near k = (0.14, 0.14, 0) to L. The least direct gap lies at L. Here k is in the reciprocal axes of the conventional cell."]}, "run_times": {"relaxation_and_ground_state": ["The learned potential PET-MAD, first guess at the structure, which DFT may not use (12 atoms): 13 s on 4 vCPUs (AMD EPYC).", "Our DFT code, r²SCAN single point, 3 runs (12 atoms): from 7 s (36 k-points) to 18 s (4×4×4 k-mesh, spin-polarised) on 4 vCPUs (Intel Xeon), summing to 37 s.", "Our DFT code, r²SCAN relaxation (12 atoms, 4×4×4 k-mesh, 4 steps): 17 s on 4 vCPUs (Intel Xeon).", "Our DFT code, r²SCAN single point with band energies, 2 runs (12 atoms, 4×4×4 k-mesh): 12 s (bands at 17 k-points) and 18 s (bands at 39 k-points) on 4 vCPUs (Intel Xeon).", "Our DFT code, r²SCAN+SOC single point with band energies, 2 runs (12 atoms, 36 k-points): 17 s (bands at 10 k-points) and 26 s (with a search for the band edges over many further k-points) on 16 vCPUs (Intel Xeon).", "Together these used 18 vCPU-minutes."]}}